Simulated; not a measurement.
{"formula": "Rb2SrSn2S4", "space_group": "C2/m", "property": "effective masses", "method": {"name": "r²SCAN+rVV10 without spin–orbit coupling or phonons, as the bare bands' conductivity masses, averaged over each edge's carriers at 300 K", "program": "The DFT code and BoltzTraP2 26.3.1", "known_error": "In our tests against HSE06 with spin–orbit coupling, r²SCAN's mean masses were 8% off for the electrons of 12 semiconductors and 13% off for the holes of nine, which were mostly too light."}, "notes": ["A carrier's mass is the harmonic mean over directions.", "The distance to the next band is the least at one k-point, among the states within 0.1 eV of the edge.", "Spin–orbit coupling on its heavy atoms can change the masses markedly.", "Coordinates of k are in the reciprocal axes of the conventional cell."], "caution": "Some of these results are doubtful; see the notes after them.", "structure": {"cell": {"a": 17.508, "b": 4.085, "c": 8.462, "beta": 118.15}, "sites": [["Rb", "4i", 0.114, 0, 0.539], ["Sr", "2a", 0, 0, 0], ["Sn", "4i", 0.3044, 0, 0.9446], ["S", "4i", 0.1868, 0, 0.2468], ["S", "4i", 0.4542, 0, 0.2034]], "relaxed_in": "r²SCAN+rVV10", "starting_structure": "a calculated one from the Alexandria database"}, "values": {"electron_mass_mₑ": 0.42, "electron_masses_by_direction_mₑ": {"along b": 0.19, "at 2° from the normal to the ab plane": 0.69, "at 2° from a": 3.0}, "electron_density_of_states_mass_mₑ": 0.88, "effective_density_of_conduction_states_at_300_K_per_cm3": 2.1e+19, "conduction_bottom_at": "Γ", "distance_to_the_next_conduction_band_eV": 0.82, "hole_mass_mₑ": 0.67, "hole_masses_by_direction_mₑ": {"along b": 0.27, "along a": 1.3, "normal to the ab plane": 14}, "hole_density_of_states_mass_mₑ": 3.3, "effective_density_of_valence_states_at_300_K_per_cm3": 1.5e+20, "valence_top_at": "near k = (0.01, 0.13, 0.48)", "distance_to_the_next_valence_band_eV": 1.4}, "ground_state": {"method": "r²SCAN+rVV10", "program": "dft", "energy_above_hull_meV_per_atom": 36, "magnetic_order": "none"}, "notes_on_the_results": {"notes": ["The valence band comes within 0.02 eV of its top at a point near k = (0.08, 0.1, 0.2) too.", "With spin–orbit coupling the conduction bottom is at a point near k = (0.21, 0, −0.04), so the electrons' masses may differ from these.", "The remaining notes are on the crystal's structure and ground state.", "At its size, the gap in r²SCAN+rVV10 is typically 20 to 40% too narrow, by our tests, and can be under half the real one."]}, "run_times": {"this_property": ["r²SCAN+rVV10 single point with band energies, 6 runs (9 atoms, 40 k-points): from 10 s (bands at 51 k-points) to 28 s (bands at 320 k-points) on 16 vCPUs (Intel Xeon), summing to 91 s.", "r²SCAN+rVV10 single point with band energies (9 atoms, 40 k-points, bands at 2 k-points): 13 s on 4 vCPUs (Intel Xeon).", "BoltzTraP2, band interpolation and Boltzmann transport (9 atoms, 2 bands, 590 irreducible k-points): 17 s on 4 vCPUs (AMD EPYC).", "Together these used 26 vCPU-minutes."]}}